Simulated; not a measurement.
{"formula": "Sc3Co7B2", "space_group": "R-3m", "property": "magnetocrystalline anisotropy and orbital moments", "method": {"name": "r²SCAN with spin–orbit coupling, in the projected form, by second variation, summed by tetrahedra, without the spins' canting", "program": "dft", "known_error": "On 20 ferromagnetic metals in our tests, given their measured structures and orders, it had the measured easy direction for 16 and the anisotropy constant within a factor of two for 10, but another order can reverse its sign. r²SCAN has no unique form for spins that can tilt. On 60 random magnets with small cells, in the DFT code but with smearing, older PAW data and coarser k-meshes, the spin–orbit part in its multicollinear form, which we trust less, differed from the projected form's by a median of 21%, and had the other sign for 6."}, "notes": ["The anisotropy is for 0 K, and includes the dipolar energy. We haven't tested the orbital moments against measurements.", "The remaining notes are on the crystal's structure and ground state.", "r²SCAN puts the magnetic metals Cr, Fe and Co too low in energy beside many of their compounds, so one that has been made can seem unstable, most of all where that element is among its competing phases.", "r²SCAN can give a metal moments that are too large, or that the real one lacks, and can choose the wrong order."], "values": {"anisotropy_constant_MJ_per_m3": -0.51, "anisotropy_energy_meV_per_magnetic_atom": -0.065, "easy_plane_at_right_angles_to": "c", "direction_is_clear_of_the_k_point_error": true, "orbital_moments_μB": {"spins along c": {"Sc2": -0.009, "Co1": 0.074, "Co2": 0.061}, "spins along a": {"Sc2": -0.009, "Co1": 0.08, "Co2": 0.06}}}, "structure": {"cell": {"a": 4.901, "c": 20.701}, "sites": [["Sc", "3a", 0, 0, 0], ["Sc", "6c", 0, 0, 0.1441], ["Co", "3b", 0, 0, 0.5], ["Co", "18h", 0.1668, 0.8332, 0.2621], ["B", "6c", 0, 0, 0.332]], "relaxed_in": "r²SCAN", "starting_structure": "a calculated one from the Alexandria database"}, "ground_state": {"method": "r²SCAN", "program": "dft", "energy_above_hull_meV_per_atom": 30, "magnetic_order": "antiferromagnetic"}, "notes_on_the_results": {"notes": ["In the calculated order, spins are parallel out to 2.45 Å, and opposed in all of the Co2–Co2 pairs at 2.95 Å and in all at 3.83 Å. An element's sites are numbered as they come in the structure. The real crystal's pattern can be another.", "Spin–orbit coupling is added to the collinear state by second variation. In r²SCAN the spin moments within atomic spheres are Sc2 ±0.30, Co1 ±1.77, Co2 ±1.21 μB.", "The spins lie in the plane at right angles to c. Along c they cost 0.065 meV per magnetic atom more, so K = −0.51 MJ/m³, to within about 0.01 from the k-points and how they are summed.", "In meV per magnetic atom, the energy along a less that along c is made of −0.050 from spin–orbit coupling in second variation with smearing, +0.003 from removing the smearing and −0.019 from the dipolar fields between the atoms (without a sample's shape). Half the change in each element's spin–orbit energy is Sc −0.001, Co −0.048, B +0.000. That splits what two elements cause together equally between them, and would add up to the first part if second order were exact.", "Orbital moments are means over a site's atoms, projected on orthogonalised (Löwdin) atomic orbitals, in second variation, and positive where parallel to the atom's spin.", "The dipolar part is summed over the spin density of the run without spin–orbit coupling. It leaves out each atom's field on itself, taking an atom to be all the points that lie nearest to it. With touching spheres as the atoms, it would be −0.018 meV per magnetic atom, in place of −0.019.", "In its projected form, r²SCAN sees the spin density only along the direction that is being tested, so a tilt of the spins away from that direction has no exchange field. Symmetry lets the spins cant when they lie along some of these directions. The projected form leaves out the energy of that canting, which can exceed the whole anisotropy, and reverse its sign.", "The finest k-mesh has 1,352 points. The directions' energies are summed on it by tetrahedra, which have no smearing but converge more slowly with the k-mesh. The density, the spin and orbital moments and the elements' shares have a Gaussian smearing of 0.1 eV. The PAW data and the cutoff, of 561 eV, are the defaults of the DFT code."]}, "run_times": {"this_property": ["r²SCAN single point (24 atoms, 169 k-points, spin-polarised): 44 s on 8 vCPUs (Intel Xeon).", "NumPy and SciPy, dipolar sum over the spin density: 13 s on 8 vCPUs (Intel Xeon).", "r²SCAN single point with force-theorem magnetic anisotropy, continued from the converged state, 2 runs (24 atoms, 169 k-points, spin-polarised): 1.9 min and 6.2 min (1,352-point k-mesh for the non-self-consistent bands) on 8 vCPUs (Intel Xeon).", "Together these used 72 vCPU-minutes."]}}